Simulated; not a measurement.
{"formula": "Fe2(SeO3)3", "space_group": "P6_3/m", "property": "relaxed structure and ground state", "method": {"name": "r²SCAN", "program": "dft", "in_general": "The crystal is relaxed with density functional theory in a plane-wave PAW code, using r²SCAN, a meta-GGA functional, with spin. DFT starts from a learned potential's guess (PET-MAD or PET-OMat) where that lies near the starting structure, and from the starting structure too where the guess goes far. A few collinear magnetic orders are tried wherever a moment survives, and the relaxation keeps the starting symmetry unless such an order lowers it. All this is at 0 K, for perfectly ordered crystals, without zero-point energy, spin–orbit coupling, a Hubbard U or long-range dispersion forces."}, "values": {"volume_Å3_per_atom": 14.32, "density_g_per_cm3": 4.08, "formation_energy_eV_per_atom": -1.103, "cohesive_energy_eV_per_atom": 4.14, "band_gap_eV": 1.99, "least_direct_gap_eV": 2.02, "magnetic_order": "antiferromagnetic", "net_spin_moment_μB_per_formula_unit": 0.0, "largest_atomic_spin_moment_μB": 3.84}, "structure": {"cell": {"a": 7.93, "c": 7.361}, "sites": [["Fe", "4f", "1/3", "2/3", 0.0462], ["Se", "6h", 0.3056, 0.0331, 0.25], ["O", "6h", 0.12, 0.5219, 0.25], ["O", "12i", 0.1796, 0.7603, 0.5706]], "relaxed_in": "r²SCAN", "starting_structure": "a measured one from the Crystallography Open Database", "before_relaxation": {"space_group": "P6_3/m", "cell": {"a": 7.872, "c": 7.326}, "sites": [["Fe", "4f", "1/3", "2/3", 0.0461], ["Se", "6h", 0.3037, 0.0338, 0.25], ["O", "6h", 0.1197, 0.5204, 0.25], ["O", "12i", 0.1794, 0.7627, 0.5707]]}}, "measured": ["Measured at an unlisted temperature: a = 7.872 Å and c = 7.326 Å (Kovrugin et al., The Journal of Physical Chemistry C, 2016; COD 1542288). The relaxed volume is 2.0% larger. In the measured cell, the relaxed fractional coordinates put every atom within 0.02 Å of its measured place."], "notes_on_the_results": {"notes": ["Relaxed Fe₂(SeO₃)₃: space group P6_3/m, 28 atoms in the primitive cell, 14.32 Å³ per atom, 4.08 g/cm³", "Neighbours: Fe has 6 O (3 at 1.92 and 3 at 2.12 Å) [FeO₆ octahedron, uneven bonds, angles 75 to 101°]. Se has 3 O (2 at 1.69 and 1 at 1.73 Å) [SeO₃ trigonal pyramid]. O1 has 1 Se at 1.73 Å and 2 Fe at 2.12 Å. O2 has 1 Se at 1.69 Å and 1 Fe at 1.92 Å (Se–O–Fe 144°). The shortest Fe–Fe distance is 3.00 Å.", "Formation energy: −1.103 eV per atom, from ferromagnetic bcc Fe (space group Im-3m), trigonal Se (space group P3_121) and O₂ molecules.", "Magnetism: antiferromagnetic, with no net moment. Spins are opposed in all of the Fe–Fe pairs at 3.00 Å. The spins form alternating (111) layers, 1.7 Å apart. The moments within atomic spheres, whose radii are about 0.4 of each atom's shortest bond and so grow with it, are Fe ±3.84, O2 ±0.09 μB.", "This is the lowest state found from 12 collinear starts. On the structure relaxed from parallel spins, rougher runs with fewer k-points give the states these energies in meV per Fe, by the share of Fe–Fe pairs that are opposed: this order (all at 2.99 Å, all at 4.36 Å and none at 4.63 Å), −39; all at 2.99 Å, all at 4.36 Å and 1/3 at 4.63 Å, −36; none at 2.99 Å, all at 4.36 Å and half at 4.63 Å, −35; all at 2.99 Å, all at 4.36 Å and 2/3 at 4.63 Å, −32; parallel, 0. With each relaxed and with the full k-points, this state lies 40 meV per Fe below parallel spins. The list leaves out further states, from −29 up.", "Band gap (r²SCAN): 1.99 eV, indirect, from a point near k = (0.2, 0.11, 0.17) to Γ. At their nearest, the two edges' k-points lie 0.28 Å⁻¹ apart. The least direct gap is 2.02 eV, at a point near k = (0.16, 0.07, 0.11). Here k is in the reciprocal axes of the conventional cell."]}, "run_times": {"this_calculation": ["The learned potential PET-OMat, first guess at the structure, which DFT may not use (28 atoms): 10 s on 4 vCPUs (AMD EPYC).", "r²SCAN single point, 16 runs: from 7 s (28 atoms, 3×3×3 k-mesh, light settings) to 98 s (28 atoms, 5×5×5 k-mesh, spin-polarised) on 4 vCPUs, summing to 10 min.", "r²SCAN single point (28 atoms, 5×5×5 k-mesh, spin-polarised): 14 s on 16 vCPUs (AMD EPYC).", "r²SCAN relaxation, 2 runs (28 atoms, 3×3×3 k-mesh, spin-polarised): 14 s (7 steps) and 15 s (6 steps) on 16 vCPUs (Intel Xeon).", "r²SCAN single point with band energies, 3 runs (28 atoms, 5×5×5 k-mesh, spin-polarised): from 42 s (bands at 42 k-points) to 66 s (bands at 58 k-points) on 16 vCPUs (Intel Xeon), summing to 2.6 min.", "Together these used 95 vCPU-minutes."]}}